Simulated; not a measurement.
{"formula": "BaIr2GeAs", "space_group": "I4mm", "property": "optical response and colour of a metal", "method": {"name": "r²SCAN", "program": "dft", "known_error": "In our tests on 21 metals, its reflectance near 633 nm missed the measured one by 4 percentage points in the median, but by 19 to 28 in copper, TiN and AuAl₂, and in an earlier test by 38 in VN."}, "notes": ["The spectrum is that of independent particles, without local fields or spin–orbit coupling. The free electrons' damping isn't calculated, but taken as 0.1 eV. The transitions between bands are smeared by 0.1 eV, and their lifetimes, which would smooth peaks and dips, are left out.", "A reflectance is a flat surface's at normal incidence, and the colour is that of its mirror reflection in daylight. They and ε are means over polarisations. The film is free-standing and has that mean ε, and the sunlight is AM1.5G. The sphere is far smaller than the wavelength, and a value for a range is a mean over photon energy.", "The lowest plasmon is taken as the first energy at which ε₁ rises through zero with an ε₂ under 2, or under 5 if that zero is sharp. The strongest peak of energy loss can lie far higher."], "structure": {"cell": {"a": 4.107, "c": 12.877}, "sites": [["Ba", "2a", 0, 0, 0], ["Ir", "4b", 0, 0.5, 0.2475], ["Ge", "2a", 0, 0, 0.3532], ["As", "2a", 0, 0, 0.6458]], "relaxed_in": "r²SCAN", "starting_structure": "a calculated one from the Open Quantum Materials Database"}, "values": {"unscreened_plasma_energy_of_free_electrons_eV": 3.59, "least_unscreened_plasma_energy_over_polarisations_eV": 2.99, "polarisation_of_plasmon_and_onset": "across c", "lowest_plasmon_eV": 0.84, "interband_onset_eV": null, "width_of_clear_window_above_plasmon_eV": 0.0, "reflectance_percent": {"450 nm": 39, "550 nm": 44, "633 nm": 51, "650 nm": 51}, "permittivity_at_633_nm": {"ε1": 4.6, "ε2": 18}, "interband_ε2": {"0.5 eV": 10, "0.75 eV": 5.5, "1 eV": 7.2, "1.25 eV": 13, "1.5 eV": 14, "2 eV": 18, "3 eV": 9.6, "5 eV": 7.8}, "colour_CIELAB": {"L*": 73, "a*": 7, "b*": 8, "C*": 11}, "sunlight_absorbed_by_an_opaque_piece_percent": 55, "daylight_through_a_10_nm_film_percent": 33, "width_of_hyperbolic_range_eV": 0.0, "absorption_of_a_small_sphere_in_water_um2_per_um3": {"400 to 700 nm": 16, "700 to 1350 nm": 5.0}, "mean_interband_ε2_from_800_to_2500_nm": 9.7}, "ground_state": {"method": "r²SCAN", "program": "dft", "energy_above_hull_meV_per_atom": 0, "magnetic_order": "none"}, "notes_on_the_results": {"notes": ["The free electrons' plasma energy is 3.59 eV (3.8 across c and 3.0 along c). The plasmon is given for light polarised across c, where the crystal conducts best. With the transitions between bands, the lowest plasmon lies at 0.84 eV, where that polarisation's ε₁ rises through zero and ε₂, with the free electrons' part, is 4.6. With such a loss a zero counts only if its width is under a fifth of its energy, and this one's width is 0.13 eV, which depends on the assumed damping. By axis, the lowest plasmons are: 0.84 eV across c and none under 8 eV (a zero at 0.76 eV is too damped) along c.", "Up to 8 eV, the mean ε₂ of the transitions between bands has a local peak of 19 at 1.9 eV. For light polarised across c, the ε₂ of the transitions between bands is already over 1 at 0.3 eV, the lowest energy that is looked at, so no onset is given. It is over 1 at the plasmon, so no clear window, in which it would stay under 1, opens there.", "At 633 nm, by axis, ε is 8.7 + 21i across c and −3.7 + 14i along c. Depending on the polarisation, it reflects 50% across c and 54% along c, a contrast of 4 points.", "Between 0.5 and 5 eV, a small sphere of it in water absorbs with its most prominent peak at 0.79 eV, where its cross-section for each volume is 13 μm² per μm³ and ε is −3.2 + 4.8i for the polarisation that absorbs most. By 5 eV that cross-section has risen further, to 51. The sphere's plasmon needs ε₁ near −3.5 and a small ε₂.", "From 4.48 eV to 6.31 eV, ε₁ is negative for one polarisation and positive for another, and that is the widest of several such stretches. But to count as hyperbolic it has to be larger in size than ε₂ in both, and no such range is 0.05 eV wide. Within that stretch it comes nearest at 4.64 eV, where ε is −1.7 + 8.4i across c and 6.8 + 7.9i along c."]}, "run_times": {"this_property": ["r²SCAN single point with independent-particle optics (5 atoms, 576 k-points, 47 empty bands, k·p interpolation between the k-points): 4.7 min on 4 vCPUs (AMD EPYC)."]}}